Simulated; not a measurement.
{"material": "MoSeS on PdSe₂", "family": "stacked monolayers of transition-metal dichalcogenides", "design": {"first": "PdSe2", "second": "MoSeS"}, "what": "The band offsets of one monolayer on another. The barrier for an electron is the second sheet's conduction edge less the first's, and for a hole the first's valence edge less the second's. Where a sheet's two faces are of different elements, the one named last faces the other sheet. A polar sheet's free structure may be given either way up. No sheet's stability was tested. Structures are Cartesian, in Å.", "method": "Each free sheet is relaxed in r²SCAN+rVV10 within its structure type, after a rough relaxation in PBEsol. Its band edges against the vacuum are HSE06's, with r²SCAN's shift by spin–orbit coupling. A slightly strained common cell, relaxed in r²SCAN+rVV10, adds the dipole that joining makes. It stands for a twisted or incommensurate stack, on which the spacing and binding depend. The sheets' mixing of states and screening of each other are left out, as are excitons, and an alloy is one ordered cell. All is in VASP, without spin polarisation.", "check_against_measurements": {"summary": "Five measured barriers for electrons, all between dichalcogenides of Mo, W or Pt, were missed by 0.07 eV on average, and the difference between two that share a sheet by 0.13 eV, against 0.29 for predicting no change. Three are differences of excitons' energies that neglect their binding, so are probably too small (Baranowski 2017, Catanzaro 2023, Zhao 2024), one is converted from a valence offset (Li 2021, with Goryca 2019's gaps), and the only one from tunnelling spectra was missed by 0.26 eV (Zhang 2025). No polar sheet, no sheet of Zr, Hf or Pd, and no gap or binding energy was checked.", "properties": {"barrier for electrons": {"bar": "missed, with only five measured junctions and four independent changes, where it asks for six of each (their error in a change was 0.13 eV, against 0.29 for predicting none)", "least_change_taken_as_resolved": "0.3 eV"}}, "failed": {"barrier for holes": "an error in a change of 1.12 eV, against a bar of 0.35 and 1.07 for predicting no change, mostly through three doubtful measurements among nine"}}, "caution": "Some of these results are doubtful; see the notes after them.", "first": {"name": "PdSe2", "formula": "PdSe2", "structure_type": "pentagons, like PdSe₂", "edges_against_the_facing_vacuum_eV": {"r2SCAN": {"valence": -5.602, "conduction": -3.962}, "HSE06": {"valence": -6.01, "conduction": -3.734}, "HSE06_with_spin_orbit_shift": {"valence": -6.001, "conduction": -3.749}}, "edges_in_this_cell's_zone": ["0.42 Å⁻¹ from Γ", "0.58 Å⁻¹ from Γ"], "gap_eV": 2.252, "least_direct_gap_eV": 2.351, "vacuum_rise_from_far_to_facing_side_eV": 0.0, "before_relaxing": {"symbols": ["Pd", "Pd", "Se", "Se", "Se", "Se"], "cell": [[5.7498, 0.0, 0.0], [0.0, 5.8793, 0.0], [0.0, 0.0, 15.3986]], "positions": [[0.0, 0.0, 7.6993], [2.8749, 2.93965, 7.6993], [2.242422, -0.67612, 7.0], [-2.242422, 0.67612, 8.3986], [0.632478, 2.26353, 7.0], [-0.632478, -2.26353, 8.3986]]}, "relaxed": {"symbols": ["Pd", "Pd", "Se", "Se", "Se", "Se"], "cell": [[5.646176, 0.0, 0.0], [0.0, 5.847984, 0.0], [0.0, 0.0, 15.520992]], "positions": [[0.0, 0.0, 7.760496], [2.823088, 2.923992, 7.760496], [2.21653, 5.15414, 7.0], [3.429645, 0.693845, 8.520992], [0.606557, 2.230148, 7.0], [5.039618, 3.617837, 8.520992]]}}, "second": {"name": "MoSeS", "formula": "MoSeS", "structure_type": "trigonal prisms, like MoS₂", "edges_against_the_facing_vacuum_eV": {"r2SCAN": {"valence": -6.197, "conduction": -4.538}, "HSE06": {"valence": -6.444, "conduction": -4.41}, "HSE06_with_spin_orbit_shift": {"valence": -6.354, "conduction": -4.416}}, "edges_in_this_cell's_zone": ["K", "K"], "gap_eV": 1.938, "least_direct_gap_eV": 1.938, "vacuum_rise_from_far_to_facing_side_eV": 0.748, "before_relaxing": {"symbols": ["S", "Mo", "Se"], "cell": [[3.1571, 0.0, 0.0], [-1.57855, 2.734129, 0.0], [0.0, 0.0, 17.374148]], "positions": [[-0.0, 1.822753, 7.0], [0.0, 0.0, 8.576602], [-0.0, 1.822753, 10.374148]]}, "relaxed": {"symbols": ["S", "Mo", "Se"], "cell": [[3.239897, 0.0, 0.0], [-1.619949, 2.805833, 0.0], [0.0, 0.0, 17.215508]], "positions": [[-0.0, 1.870555, 7.0], [-0.0, 0.0, 8.522285], [-0.0, 1.870555, 10.215508]]}}, "alignment": "type II, with electrons in MoSeS and holes in PdSe₂, 1.65 eV apart", "barriers_from_first_into_second_eV": {"electron": -0.604, "hole": 0.29}, "stack": {"principal_strains": [[0.0217, -0.005], [0.0051, -0.0204]], "spacing_A": 3.271, "rigid_binding_meV_per_A2": 16.02, "rise_of_second_sheet_by_the_dipole_eV": 0.063, "before_relaxing": {"symbols": ["Pd", "Pd", "Se", "Se", "Se", "Se", "Pd", "Pd", "Se", "Se", "Se", "Se", "Pd", "Pd", "Se", "Se", "Se", "Se", "Pd", "Pd", "Se", "Se", "Se", "Se", "S", "Mo", "Se", "S", "Mo", "Se", "S", "Mo", "Se", "S", "Mo", "Se", "S", "Mo", "Se", "S", "Mo", "Se", "S", "Mo", "Se", "S", "Mo", "Se", "S", "Mo", "Se", "S", "Mo", "Se", "S", "Mo", "Se", "S", "Mo", "Se", "S", "Mo", "Se", "S", "Mo", "Se", "S", "Mo", "Se"], "cell": [[11.488631, 0.0, 0.0], [0.22842, 11.686562, 0.0], [0.0, 0.0, 22.0755]], "positions": [[0.0, 0.0, 7.760496], [2.929263, 2.92164, 7.760496], [2.355716, 5.149995, 7.0], [3.502808, 0.693287, 8.520992], [0.660654, 2.228354, 7.0], [5.19787, 3.614927, 8.520992], [0.11421, 5.843281, 7.760496], [3.043473, 8.764921, 7.760496], [2.469926, 10.993276, 7.0], [3.617018, 6.536568, 8.520992], [0.774864, 8.071635, 7.0], [5.31208, 9.458208, 8.520992], [5.744316, 0.0, 7.760496], [8.673579, 2.92164, 7.760496], [8.100032, 5.149995, 7.0], [9.247124, 0.693287, 8.520992], [6.40497, 2.228354, 7.0], [10.942186, 3.614927, 8.520992], [5.858526, 5.843281, 7.760496], [8.787788, 8.764921, 7.760496], [8.214242, 10.993276, 7.0], [9.361334, 6.536568, 8.520992], [6.51918, 8.071635, 7.0], [11.056396, 9.458208, 8.520992], [9.898336, 7.441639, 11.859992], [11.200231, 8.740145, 13.382277], [9.898336, 7.441639, 15.0755], [9.071515, 4.325222, 11.859992], [10.37341, 5.623729, 13.382277], [9.071515, 4.325222, 15.0755], [8.244695, 1.208806, 11.859992], [9.546589, 2.507312, 13.382277], [8.244695, 1.208806, 15.0755], [7.646294, 9.778951, 11.859992], [8.948188, 11.077458, 13.382277], [7.646294, 9.778951, 15.0755], [6.819473, 6.662535, 11.859992], [8.121368, 7.961041, 13.382277], [6.819473, 6.662535, 15.0755], [5.992652, 3.546118, 11.859992], [7.294547, 4.844625, 13.382277], [5.992652, 3.546118, 15.0755], [5.165832, 0.429702, 11.859992], [6.467726, 1.728208, 13.382277], [5.165832, 0.429702, 15.0755], [4.567431, 8.999847, 11.859992], [5.869325, 10.298354, 13.382277], [4.567431, 8.999847, 15.0755], [3.74061, 5.883431, 11.859992], [5.042504, 7.181937, 13.382277], [3.74061, 5.883431, 15.0755], [2.913789, 2.767014, 11.859992], [4.215684, 4.065521, 13.382277], [2.913789, 2.767014, 15.0755], [2.315388, 11.33716, 11.859992], [3.388863, 0.949104, 13.382277], [2.315388, 11.33716, 15.0755], [1.488568, 8.220743, 11.859992], [2.790462, 9.51925, 13.382277], [1.488568, 8.220743, 15.0755], [0.661747, 5.104327, 11.859992], [1.963641, 6.402833, 13.382277], [0.661747, 5.104327, 15.0755], [11.323558, 1.98791, 11.859992], [1.136821, 3.286417, 13.382277], [11.323558, 1.98791, 15.0755], [10.725157, 10.558056, 11.859992], [0.31, 0.17, 13.382277], [10.725157, 10.558056, 15.0755]]}, "relaxed": {"symbols": ["Pd", "Pd", "Se", "Se", "Se", "Se", "Pd", "Pd", "Se", "Se", "Se", "Se", "Pd", "Pd", "Se", "Se", "Se", "Se", "Pd", "Pd", "Se", "Se", "Se", "Se", "S", "Mo", "Se", "S", "Mo", "Se", "S", "Mo", "Se", "S", "Mo", "Se", "S", "Mo", "Se", "S", "Mo", "Se", "S", "Mo", "Se", "S", "Mo", "Se", "S", "Mo", "Se", "S", "Mo", "Se", "S", "Mo", "Se", "S", "Mo", "Se", "S", "Mo", "Se", "S", "Mo", "Se", "S", "Mo", "Se"], "cell": [[11.488631, 0.0, 0.0], [0.22842, 11.686562, 0.0], [0.0, 0.0, 21.999387]], "positions": [[0.005517, 0.000184, 7.768012], [2.919814, 2.925828, 7.760731], [2.333888, 5.153237, 7.0], [3.518001, 0.690336, 8.493623], [0.682464, 2.223645, 7.025707], [5.160852, 3.619389, 8.465053], [0.115394, 5.847302, 7.769783], [3.042617, 8.774282, 7.75999], [2.456488, 11.001084, 7.014508], [3.62258, 6.540706, 8.471482], [0.802421, 8.067053, 7.01663], [5.299196, 9.46247, 8.476268], [5.752738, 0.004629, 7.765173], [8.669142, 2.923089, 7.770703], [8.085026, 5.151539, 7.009231], [9.267186, 0.682164, 8.490857], [6.436472, 2.222011, 7.016837], [10.914048, 3.621302, 8.492919], [5.861403, 5.848621, 7.763884], [8.787186, 8.765483, 7.772066], [8.203083, 10.994137, 7.00937], [9.363478, 6.524608, 8.504743], [6.554612, 8.065921, 7.011272], [11.039702, 9.453802, 8.496461], [9.905319, 7.446109, 11.759109], [11.203727, 8.748505, 13.288459], [9.897677, 7.439458, 14.985295], [9.070475, 4.320242, 11.749662], [10.375455, 5.629015, 13.281213], [9.075321, 4.324219, 14.988394], [8.235662, 1.210501, 11.767101], [9.547192, 2.512846, 13.286996], [8.246534, 1.206132, 14.99449], [7.64693, 9.777078, 11.744826], [8.945427, 11.084019, 13.288274], [7.645018, 9.774116, 14.986283], [6.817274, 6.65863, 11.745923], [8.121369, 7.9677, 13.280246], [6.822987, 6.663288, 14.990384], [6.000409, 3.542895, 11.776551], [7.298048, 4.853254, 13.291429], [5.994585, 3.545537, 14.999387], [5.168909, 0.429332, 11.753008], [6.467243, 1.734067, 13.298461], [5.161163, 0.423769, 14.989029], [4.555147, 8.993504, 11.770122], [5.869787, 10.302996, 13.283551], [4.567472, 8.998646, 14.991072], [3.745367, 5.870229, 11.778813], [5.045356, 7.184768, 13.292753], [3.740348, 5.87967, 14.995997], [2.91472, 2.764677, 11.748145], [4.218266, 4.06519, 13.296386], [2.909969, 2.760058, 14.987929], [2.308259, 11.328301, 11.754867], [3.387063, 0.951932, 13.281341], [2.316081, 11.336526, 14.99182], [1.490123, 8.217236, 11.750212], [2.785335, 9.523545, 13.29279], [1.487092, 8.217143, 14.99361], [0.664636, 5.105066, 11.749252], [1.963674, 6.408851, 13.289807], [0.660398, 5.099864, 14.986262], [11.322656, 1.977159, 11.754359], [1.136681, 3.291441, 13.280799], [11.324533, 1.987543, 14.98888], [10.721598, 10.561537, 11.761602], [0.309602, 0.175224, 13.291731], [10.72281, 10.556401, 14.992187]]}}, "notes_on_the_results": {"warnings": ["One barrier is too near zero for this method to settle the type of alignment."]}, "run_times": ["r²SCAN+rVV10 relaxation of a free sheet in VASP, on 6×6 k-points (6 atoms): 1,271 s on 16 vCPUs (Intel Xeon).", "r²SCAN and HSE06 bands of a free sheet in VASP, on 8×8 k-points (6 atoms): 266 s on 16 vCPUs (AMD EPYC).", "r²SCAN bands of a free sheet with spin–orbit coupling in VASP, on 16×16 k-points (6 atoms): 505 s on 16 vCPUs (AMD EPYC).", "r²SCAN+rVV10 relaxation of a free sheet in VASP, on 10×10 k-points (3 atoms): 259 s on 16 vCPUs (AMD EPYC).", "r²SCAN and HSE06 bands of a free sheet in VASP, on 18×18 k-points (3 atoms): 279 s on 16 vCPUs (Intel Xeon).", "r²SCAN bands of a free sheet with spin–orbit coupling in VASP, on 36×36 k-points (3 atoms): 435 s on 16 vCPUs (Intel Xeon).", "r²SCAN+rVV10 search for the stack's spacing in VASP, on 2×2 k-points (69 atoms): 936 s on 60 vCPUs (Intel Xeon).", "r²SCAN+rVV10 relaxation of the stack in VASP, on 2×2 k-points (69 atoms): 865 s on 60 vCPUs (Intel Xeon).", "r²SCAN+rVV10 energy and dipole of the stack in VASP, on 2×2 k-points (69 atoms): 468 s on 60 vCPUs (Intel Xeon).", "r²SCAN+rVV10 energy and dipole of the stack's lower sheet in VASP, on 2×2 k-points (24 atoms): 141 s on 60 vCPUs (Intel Xeon).", "r²SCAN+rVV10 energy and dipole of the stack's upper sheet in VASP, on 2×2 k-points (45 atoms): 355 s on 60 vCPUs (Intel Xeon)."]}